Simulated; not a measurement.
{"formula": "Pt6B", "space_group": "C2/c", "property": "Bader charges", "method": {"name": "r²SCAN, with Bader's analysis of the density", "program": "our DFT code", "known_error": "In our tests on over 100 crystals, our DFT code's and VASP's mean charges of an element differed by 0.01 e in the median, and by about 0.3 e at most, in perchlorates, where our DFT code's match a calculation with all the electrons."}, "notes": ["A Bader charge is not an oxidation state: in a salt it's usually smaller, and in an alloy it also counts how the atoms share the space.", "Our own script averages the atoms' charges, and gives any maximum of the density on a bond between two like atoms of a non-metal or metalloid to those atoms.", "Electrons between the atoms, as in an electride, count as an atom's unless the density has a maximum there.", "The values leave out spin–orbit coupling."], "caution": "The crystal's structure or ground state is in some doubt; see the notes after the results.", "structure": {"cell": {"a": 5.006, "b": 8.58, "c": 9.505, "beta": 99.73}, "sites": [["Pt", "8f", 0.1144, 0.0809, 0.1223], ["Pt", "8f", 0.1307, 0.4086, 0.1206], ["Pt", "8f", 0.1304, 0.2468, 0.6217], ["B", "4e", 0, 0.5795, 0.25]], "relaxed_in": "r²SCAN", "starting_structure": "a calculated one, made by putting other elements into a structure from the Materials Project or the Crystallography Open Database and relaxing it with the learned potential PET-OMat"}, "values": {"mean_charges_e": {"Pt": -0.1, "B": 0.63}, "mean_basin_volumes_Å3": {"Pt": 16.0, "B": 4.7}}, "ground_state": {"method": "r²SCAN", "program": "our DFT code", "energy_above_hull_meV_per_atom": 40, "magnetic_order": "none"}, "notes_on_the_results": {"notes": ["The remaining notes are on the crystal's structure and ground state.", "Another structure of this formula, one from our own calculations in space group Cc, lies 31 meV per atom below the crystal."]}, "run_times": {"this_property": ["Our DFT code, r²SCAN single point with Bader charges (14 atoms, 500 k-points): 31 s on 16 vCPUs (AMD EPYC)."]}}